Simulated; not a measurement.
{"formula": "HfTiSnO6", "space_group": "P4_2nm", "property": "phonon spectrum", "method": {"name": "harmonic phonons by finite displacements in r²SCAN", "program": "The DFT code for the forces and phonopy 4.13 for the interpolation, with our own scripts for the force constants and sums", "known_error": "In our tests of r²SCAN on insulators without moments, the highest optical frequency at Γ, without any longitudinal shift, was typically 1.3% from the measured one (91 crystals) and the entropy at 298 K 1.2% (62), with nine in ten within about 6 and 4%, but one soft polar mode was 30% too low."}, "notes": ["The force constants are from frozen waves at 6 distinct wavevectors, on a superlattice that is at least 9 Å across.", "The LO–TO splitting is from Born charges and ε∞ found by perturbation theory with r²SCAN.", "On a superlattice under 10 Å across the displacements may be off by 5% or more, since it has few of the long waves on which they rest.", "The sums over the modes are given whether or not the crystal survives to each temperature, and leave out anharmonicity and thermal expansion.", "An instability between the calculated wavevectors could be missed, as could a weak one to a uniform strain.", "The Debye temperature is that of a Debye spectrum with the same mean frequency, and can lie far from the usual one, which rests on the sound waves.", "The dispersion's lines are in the reciprocal axes of the conventional cell, and run from Γ up to the wave that doubles the primitive cell. A point with * is interpolated, which is least sure for the lowest branches, and can make a real mode imaginary. At ζ = 0 the longitudinal modes have their shift for that direction. On a superlattice under 10 Å across, a low mode with * can be off by half or more, as one was in our test of HfVGe.", "The values leave out spin–orbit coupling.", "The remaining notes are on the crystal's structure and ground state.", "The gap in r²SCAN is typically 20 to 30% too narrow, by our tests."], "values": {"has_imaginary_modes": false, "highest_frequency_cm-1": 789, "optical_frequencies_at_gamma_cm-1": [72, 72, 110, 110, 122, 132, 175, 175, 207, 222, 222, 228, 229, 230, 265, 265, 273, 273, 289, 289, 315, 316, 316, 321, 337, 348, 371, 392, 392, 408, 434, 434, 468, 468, 470, 487, 487, 511, 511, 513, 545, 550, 572, 572, 615, 622, 665, 704, 707, 746, 789], "frequencies_at_zone_boundary_cm-1": {"Z": [55, 55, 62, 62, 103, 103, 132, 132, 157, 157, 174, 174, 195, 195, 222, 222, 254, 254, 283, 283, 290, 290, 298, 298, 309, 309, 346, 346, 396, 396, 405, 405, 418, 418, 463, 463, 490, 490, 493, 493, 512, 512, 550, 550, 571, 571, 616, 616, 680, 680, 709, 709, 774, 774], "M": [56, 56, 74, 74, 100, 100, 107, 107, 174, 174, 208, 208, 237, 237, 240, 240, 254, 254, 270, 270, 272, 272, 303, 303, 319, 319, 354, 354, 362, 362, 390, 390, 408, 408, 446, 446, 457, 457, 486, 486, 505, 505, 508, 508, 521, 521, 577, 577, 696, 696, 732, 732, 768, 768], "A": [58, 58, 75, 75, 102, 102, 146, 149, 191, 191, 198, 200, 220, 220, 230, 230, 237, 237, 253, 253, 265, 278, 297, 307, 336, 336, 361, 364, 370, 370, 389, 417, 417, 433, 434, 434, 444, 448, 476, 476, 501, 506, 506, 510, 527, 527, 576, 576, 686, 704, 727, 745, 764, 766], "R": [93, 93, 106, 106, 129, 129, 143, 143, 160, 160, 200, 200, 208, 208, 228, 228, 247, 247, 259, 259, 291, 291, 294, 294, 321, 321, 354, 354, 369, 369, 394, 394, 429, 429, 442, 442, 477, 477, 496, 496, 508, 508, 531, 531, 597, 597, 626, 626, 660, 660, 739, 739, 758, 758], "X": [93, 93, 105, 105, 123, 123, 146, 146, 159, 159, 175, 175, 221, 221, 231, 231, 247, 247, 271, 271, 290, 290, 304, 304, 322, 322, 356, 356, 376, 376, 386, 386, 421, 421, 446, 446, 475, 475, 486, 486, 506, 506, 534, 534, 599, 599, 620, 620, 685, 685, 704, 704, 776, 776]}, "dispersion_cm-1": {"(ζ, 0, 0)": {"ζ = 0": [0, 0, 0, 72, 73, 110, 110, 122, 132, 175, 185, 207, 223, 228, 229, 230, 253, 265, 273, 273, 289, 289, 314, 315, 316, 321, 337, 348, 371, 378, 392, 401, 408, 434, 443, 468, 468, 470, 487, 504, 511, 513, 545, 550, 557, 572, 615, 622, 665, 704, 707, 746, 758, 789], "ζ = 1/4*": [60, 79, 85, 94, 104, 106, 125, 128, 157, 165, 167, 197, 205, 223, 225, 238, 254, 272, 275, 284, 286, 289, 302, 306, 313, 336, 337, 347, 362, 387, 394, 403, 409, 426, 443, 457, 470, 478, 487, 497, 505, 512, 516, 538, 581, 598, 610, 635, 673, 688, 699, 736, 764, 785], "ζ = 1/2": [93, 93, 105, 105, 123, 123, 146, 146, 159, 159, 175, 175, 221, 221, 231, 231, 247, 247, 271, 271, 290, 290, 304, 304, 322, 322, 356, 356, 376, 376, 386, 386, 421, 421, 446, 446, 475, 475, 486, 486, 506, 506, 534, 534, 599, 599, 620, 620, 685, 685, 704, 704, 776, 776]}, "(ζ, ζ, 0)": {"ζ = 0": [0, 0, 0, 72, 73, 110, 110, 122, 132, 175, 185, 207, 223, 228, 229, 230, 253, 265, 273, 273, 289, 289, 314, 315, 316, 321, 337, 348, 371, 378, 392, 401, 408, 434, 443, 468, 468, 470, 487, 504, 511, 513, 545, 550, 557, 572, 615, 622, 665, 704, 707, 746, 758, 789], "ζ = 1/4*": [60, 74, 77, 103, 106, 109, 120, 146, 158, 178, 182, 188, 212, 221, 227, 245, 248, 265, 272, 277, 281, 282, 307, 308, 314, 336, 346, 346, 363, 381, 385, 410, 412, 416, 443, 447, 463, 478, 482, 485, 501, 517, 520, 543, 562, 573, 598, 614, 680, 690, 709, 735, 772, 783], "ζ = 1/2": [56, 56, 74, 74, 100, 100, 107, 107, 174, 174, 208, 208, 237, 237, 240, 240, 254, 254, 270, 270, 272, 272, 303, 303, 319, 319, 354, 354, 362, 362, 390, 390, 408, 408, 446, 446, 457, 457, 486, 486, 505, 505, 508, 508, 521, 521, 577, 577, 696, 696, 732, 732, 768, 768]}, "(0, 0, ζ)": {"ζ = 0": [0, 0, 0, 72, 72, 110, 110, 122, 132, 175, 175, 207, 223, 223, 229, 230, 241, 265, 265, 273, 273, 289, 289, 316, 316, 321, 337, 348, 371, 392, 392, 408, 434, 434, 468, 468, 470, 487, 487, 511, 511, 512, 543, 550, 572, 572, 615, 622, 665, 704, 707, 712, 748, 789], "ζ = 1/4*": [33, 33, 70, 70, 71, 107, 107, 136, 139, 175, 175, 183, 208, 222, 222, 226, 256, 260, 260, 279, 279, 292, 292, 313, 313, 320, 332, 350, 382, 397, 397, 405, 428, 428, 465, 465, 476, 491, 491, 505, 511, 511, 546, 551, 572, 572, 615, 620, 669, 696, 705, 711, 758, 785], "ζ = 1/2": [55, 55, 62, 62, 103, 103, 132, 132, 157, 157, 174, 174, 195, 195, 222, 222, 254, 254, 283, 283, 290, 290, 298, 298, 309, 309, 346, 346, 396, 396, 405, 405, 418, 418, 463, 463, 490, 490, 493, 493, 512, 512, 550, 550, 571, 571, 616, 616, 680, 680, 709, 709, 774, 774]}}, "density_of_states": {"bin_width_cm-1": 40, "percent_of_modes": [0, 3, 7, 5, 7, 7, 8, 9, 5, 6, 6, 7, 8, 4, 4, 2, 1, 3, 3, 3]}, "mean_frequency_cm-1": 370, "mean_frequency_by_element_cm-1": {"Hf": 148, "Ti": 295, "Sn": 208, "O": 446}, "debye_temperature_of_the_mean_frequency_K": 709, "widest_gap_cm-1": 24, "branch_groups": [{"branches": 48, "range_cm-1": [0, 635], "kinetic_energy_percent": {"O": 63, "Hf": 12, "Sn": 12, "Ti": 12}}, {"branches": 6, "range_cm-1": [659, 789], "kinetic_energy_percent": {"O": 95}}], "zero_point_energy_meV_per_atom": 68.8, "vibrational_free_energy_meV_per_atom": {"50 K": 69, "100 K": 67, "200 K": 59, "298 K": 44, "600 K": -38, "1000 K": -203}, "vibrational_entropy_J_per_K_mol_atoms": {"50 K": 1.0, "100 K": 4.1, "200 K": 11.6, "298 K": 18.3, "600 K": 33.1, "1000 K": 45.3}, "isochoric_heat_capacity_J_per_K_mol_atoms": {"50 K": 2.4, "100 K": 7.1, "200 K": 14.7, "298 K": 18.8, "600 K": 23.0, "1000 K": 24.2}, "isochoric_specific_heat_at_298_K_J_per_g_K": 0.384, "mean_on_site_force_constant_N_per_m": {"Hf": 336, "Ti": 293, "Sn": 401, "O": 216}, "rms_displacement_along_one_axis_at_298_K_Å": {"Hf": 0.063, "Ti": 0.066, "Sn": 0.056, "O": 0.073}, "rms_displacement_along_one_axis_at_0_K_Å": {"Hf": 0.029, "Ti": 0.039, "Sn": 0.03, "O": 0.054}, "rms_displacement_by_axis_at_298_K_Å": {"Hf": {"c": 0.055, "perpendicular to c": 0.067}, "Ti": {"c": 0.058, "perpendicular to c": 0.07}, "Sn": {"c": 0.051, "perpendicular to c": 0.059}, "O": {"c": 0.066, "perpendicular to c": 0.076}}}, "structure": {"cell": {"a": 4.736, "c": 9.382}, "sites": [["Hf", "2a", 0, 0, 0], ["Ti", "2a", 0, 0, 0.3316], ["Sn", "2a", 0, 0, 0.6667], ["O", "4c", 0.1919, 0.1919, 0.1747], ["O", "4c", 0.1902, 0.1902, 0.4944], ["O", "4c", 0.2044, 0.2044, 0.8323]], "relaxed_in": "r²SCAN", "starting_structure": "a calculated one from the Alexandria database"}, "ground_state": {"method": "r²SCAN", "program": "dft", "energy_above_hull_meV_per_atom": 51, "magnetic_order": "none"}, "notes_on_the_results": {"notes": ["The optical frequencies at Γ are without the shift of the longitudinal modes, which takes none above the highest.", "The zone's boundary is listed only where a wave doubles the cell. The softest mode there has 64% of its kinetic energy on Hf and 18% on Sn, and moves the atoms mostly perpendicular to c. Hf moves furthest."]}, "run_times": {"this_property": ["r²SCAN single point (18 atoms, 128 k-points): 46 s on 4 vCPUs (Intel Xeon).", "r²SCAN single point, 73 runs: from 16 s (18 atoms, 128 k-points) to 94 s (36 atoms, 64 k-points) on 16 vCPUs (Intel Xeon), summing to 57 min.", "r²SCAN DFPT permittivity and Born charges with their ground state (18 atoms, 64 k-points, further k-points of its own for the field's response): 30 s on 16 vCPUs (Intel Xeon).", "phonopy, phonon spectrum and thermal properties from given force constants (18 atoms): 3 s on 4 vCPUs (AMD EPYC).", "phonopy, phonon density of states from given force constants (18 atoms): 2 s on 4 vCPUs (AMD EPYC).", "phonopy, phonon dispersion from given force constants (18 atoms): 2 s on 4 vCPUs (AMD EPYC).", "Together these used 15 vCPU-hours."]}}